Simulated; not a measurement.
{"formula": "TiNiSi", "space_group": "Pnma", "property": "Seebeck coefficient against doping and temperature", "of": {"carriers": "holes"}, "method": {"name": "Boltzmann equation at a constant relaxation time, on r²SCAN's bands with spin–orbit coupling", "program": "The DFT code and BoltzTraP2 26.3.1", "known_error": "In our tests on six undoped semimetals at 300 K, it had the wrong sign in four, and missed the measured coefficients by 9 to 177 μV/K. In later tests with the DFT code on ScAs and WSi₂, whose bands overlap by over 1 eV, it had the right signs, and missed their small coefficients by up to 7 μV/K. Our only test on a doped crystal whose bands overlap by over 0.1 eV in r²SCAN was Cu₃SbSe₄, which is really a semiconductor, and there it missed measured coefficients by up to 340 μV/K."}, "notes": ["BoltzTraP2 interpolated the bands from 753 k-points that symmetry leaves distinct, and misses further points near the edges by about 2 meV.", "Each mass is that of one parabolic band with as many holes and the same conductivity or Seebeck coefficient. Those are of the holes alone, and count the undoped crystal's own among them.", "The values without an axis are for grains of all orientations side by side.", "While one sign of carrier conducts, the coefficient depends on how the relaxation time changes with energy, and not on its length. The second set of values has scattering in proportion to the density of states, which in doped crystals missed measurements by more, nearly always falling short, and sometimes had the wrong sign. Among undoped semimetals it had the measured sign in CoSi, NbP, NbAs, TaAs and ScAs, but on r²SCAN's bands not in Fe₂VAl.", "Doping only moves the Fermi level in the static crystal's bands, which is crude at 10²¹ per cm³. Phonon drag and polarons are left out, and whether the crystal can be so doped or so heated isn't calculated."], "caution": "Some of these results are doubtful; see the notes after them.", "values": {"net_doping_per_cm3": [1e+18, 1e+19, 1e+20, 1e+21], "seebeck_coefficient_microvolt_per_K": {"300 K": [-26, -25, -20, 54], "600 K": [-30, -29, -23, 36], "900 K": [-32, -32, -28, 8]}, "seebeck_coefficient_with_scattering_by_density_of_states_microvolt_per_K": {"300 K": [-29, -29, -33, -34], "600 K": [-30, -31, -33, -47], "900 K": [-26, -26, -27, -39]}, "seebeck_coefficient_by_axis_microvolt_per_K": {"a": {"300 K": [18, 18, 23, 43], "600 K": [3, 4, 10, 46], "900 K": [-23, -22, -18, 15]}, "b": {"300 K": [-30, -30, -27, 47], "600 K": [-27, -26, -22, 34], "900 K": [-13, -13, -10, 23]}, "c": {"300 K": [-55, -54, -48, 78], "600 K": [-58, -57, -50, 30], "900 K": [-64, -63, -59, -18]}}, "conductivity_over_relaxation_time_1e18_per_ohm_m_s": {"300 K": [21, 21, 20, 24], "600 K": [27, 27, 26, 27], "900 K": [34, 34, 34, 34]}, "conductivity_over_relaxation_time_by_axis_1e18_per_ohm_m_s": {"a": {"300 K": [15, 15, 16, 24], "600 K": [19, 19, 19, 23], "900 K": [25, 25, 25, 25]}, "b": {"300 K": [30, 30, 29, 30], "600 K": [36, 36, 35, 36], "900 K": [44, 44, 44, 44]}, "c": {"300 K": [18, 18, 16, 20], "600 K": [25, 25, 24, 24], "900 K": [34, 34, 33, 31]}}, "undoped_seebeck_coefficient_microvolt_per_K": {"300 K": -26, "600 K": -30, "900 K": -32}, "undoped_seebeck_coefficient_with_scattering_by_density_of_states_microvolt_per_K": {"300 K": -29, "600 K": -30, "900 K": -26}, "undoped_seebeck_coefficient_by_axis_microvolt_per_K": {"a": {"300 K": 18, "600 K": 3, "900 K": -23}, "b": {"300 K": -30, "600 K": -27, "900 K": -13}, "c": {"300 K": -55, "600 K": -58, "900 K": -64}}, "undoped_conductivity_over_relaxation_time_1e18_per_ohm_m_s": {"300 K": 21, "600 K": 27, "900 K": 34}, "undoped_conductivity_over_relaxation_time_by_axis_1e18_per_ohm_m_s": {"a": {"300 K": 15, "600 K": 19, "900 K": 25}, "b": {"300 K": 30, "600 K": 36, "900 K": 44}, "c": {"300 K": 18, "600 K": 25, "900 K": 34}}, "undoped_carriers_of_each_sign_per_cm3": {"300 K": 2.2e+20, "600 K": 4.4e+20, "900 K": 8.9e+20}, "fermi_level_below_the_valence_band_top_eV": {"300 K": [0.14, 0.14, 0.15, 0.24], "600 K": [0.14, 0.14, 0.15, 0.21], "900 K": [0.14, 0.14, 0.15, 0.19]}, "conductivity_mass_in_electron_masses": {"300 K": [0.81, 0.82, 0.87, 1.3], "600 K": [1.2, 1.2, 1.3, 1.6], "900 K": [1.8, 1.8, 1.8, 2.1]}, "seebeck_mass_in_electron_masses": {"300 K": [1.1, 1.2, 1.3, 2.7], "600 K": [1.9, 1.9, 1.9, 2.4], "900 K": [2.3, 2.3, 2.4, 2.5]}, "highest_power_factor_over_relaxation_time_1e10_W_per_m_K2_s": {"300 K": 7.1, "600 K": 3.6, "900 K": 0.23}, "doping_at_that_power_factor_per_cm3": {"300 K": 1e+21, "600 K": 1e+21, "900 K": 1e+21}, "seebeck_coefficient_at_that_power_factor_microvolt_per_K": {"300 K": 54, "600 K": 36, "900 K": 8}, "overlap_of_these_bands_eV": 0.23}, "structure": {"cell": {"a": 6.128, "b": 3.642, "c": 6.967}, "sites": [["Ti", "4c", 0.0218, 0.25, 0.1814], ["Ni", "4c", 0.1401, 0.25, 0.5603], ["Si", "4c", 0.2667, 0.25, 0.8787]], "relaxed_in": "r²SCAN", "starting_structure": "a measured one from the Crystallography Open Database"}, "ground_state": {"method": "r²SCAN", "program": "dft", "energy_above_hull_meV_per_atom": 0, "magnetic_order": "none"}, "notes_on_the_results": {"notes": ["The undoped crystal's own electrons and holes change the coefficient by 10 μV/K or more up to 10²¹ per cm³ at 300 K, up to 10²¹ at 600 K and up to 10²¹ at 900 K, and the second set's often at heavier doping and lower temperature too. Those values, of which some even have their sign reversed, hang on the overlap, and on giving electrons and holes the same relaxation time. HSE06 gives these bands no gap.", "The bands have an overlap of 0.23 eV, against an overlap of 0.24 eV without spin–orbit coupling. A narrow gap or an overlap can change much with the method, and these results with it.", "Within 0.3 eV of their top, the valence bands have maxima at a point near k = (0.43, 0, 0) (2 valleys) and at a point near k = (0.18, 0, 0.42) (4 valleys, 0.20 eV lower). Here k is in the reciprocal axes of the conventional cell. Valleys with a barrier of under 15 meV between them count as one.", "If the real crystal has a gap, even HSE06 may leave it too narrow or closed, since the structure was relaxed without one, which can move the bonds that set it.", "The undoped values hang on the overlap, and the coefficient above all on the assumption that electrons and holes have the same relaxation time.", "The highest power factor is sought among the dopings of 10¹⁷ to 10²¹ per cm³ that give the coefficient the carriers' own sign, and leave the Fermi level within 0.5 eV of the overlap. At 300, 600 and 900 K it is still rising at one of those limits. At 300, 600 and 900 K its coefficient is under 100 μV/K in size, so the carriers' own conduction of heat would leave a poor thermoelectric.", "The remaining notes are on the crystal's structure and ground state.", "Learned potentials relaxed some other structures of this formula and put them higher, and DFT didn't calculate them, so one may still be lower."]}, "run_times": {"this_property": ["r²SCAN+SOC single point with band energies, 4 runs (12 atoms, 320 k-points): from 28 s (bands at 60 k-points) to 68 s (bands at 257 k-points) on 16 vCPUs (AMD EPYC), summing to 3.4 min.", "BoltzTraP2, band interpolation and Boltzmann transport (12 atoms, 15 bands, 753 irreducible k-points): 33 s on 4 vCPUs (Intel Xeon).", "BoltzTraP2, band interpolation and search for valleys (12 atoms, 15 bands, 753 irreducible k-points): 25 s on 4 vCPUs (Intel Xeon).", "Together these used 58 vCPU-minutes."]}}